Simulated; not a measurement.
{"material": "AlN with Be on 12.5% of the cation sites and Si on 12.5% of the cation sites, stress-free", "series": ["AlN with 6 X on cation sites and 6 Si on cation sites, in a cell of 48 formula units, stress-free: the element X changes", "AlN with 6 Be on cation sites and 6 X on cation sites, in a cell of 48 formula units, stress-free: the element X changes", "AlN with n Be on cation sites and n Si on cation sites, in a cell of 48 formula units, stress-free: the number n changes"], "method": "Plane-wave PAW DFT in our DFT code, with static nuclei, in a neutral periodic cell of 48 formula units, Al36Be6Si6N48. Structures were searched with the learned potential PET-MAD, which also proposed the steps, and relaxed on r²SCAN+rVV10's forces at the k-point (¼, ¼, ¼). Values in r²SCAN, PBEsol and LDA are each relaxed again in that functional, on its own lattice, and HSE06's are single points on the r²SCAN+rVV10 structures. Energies, gaps and charges are taken on four k-points that include Γ, after a search for lower electronic states, which also tries spin in the main method, and in the others if the gap is narrow. A gap is between the last filled and the first empty level there, a defect's included. The smooth cutoff is centred at 570 eV, or 510 eV in HSE06. The cell's size and c/a are free, and it keeps its hexagonal or cubic shape. The cations are in one fixed quasi-random arrangement. Coordinations are Hoppe's effective ones, with their weighted bond lengths. The layered structure is the wurtzite's own cell, relaxed with each column's mean buckling held at zero, so it needn't be a minimum. Rock salt and zinc blende have a quasi-random arrangement of their own. Two cells' levels are lined up by the mean electrostatic potential at their N atoms. There is no vibrational, surface or interface energy.", "known_errors": ["The checks against measurements give mean differences, for r²SCAN+rVV10 unless another method is named. Our marks were set beforehand. A value's is in brackets, and changes between compositions or stresses have to be within 50% of their size, with 80% going the right way.", "The lattice constant a, against AlScN and GaScN films: 0.8% off on 13 values (mark 1%); the changes are 31% off; 9 of 9 go the right way. This met our marks.", "The ratio c/a, against AlScN, AlBN, GaScN and ZnMgO films: 0.9% off on 20 values (mark 1.5%); the changes are 33% off; 12 of 12 go the right way. This met our marks.", "The HSE06 gap, against AlScN, AlBN, AlYN and ZnMgO films: 12% off on 13 values (mark 10%); the changes are 39% off; 7 of 8 go the right way. This missed our marks.", "The dopant's share past which rock salt is lower than wurtzite, against where it first appears in films: 33% off on 4 values (mark 25%). This missed our marks. It's 49% against 35 to 40% in AlScN, 37% against 58% in ZnMgO, and 19% against 30% in AlCrN.", "Other dopants weren't checked, nor the effects of vacancies or strain.", "VASP's r²SCAN+rVV10 differs by 1% on 7 energies (of 339 meV per formula unit on average).", "In undoped crystals, on 33 energies (of 350 meV per formula unit on average), the differences from the RPA are 3% for r²SCAN+rVV10, 5% for r²SCAN, 9% for PBEsol, 6% for LDA and 4% for HSE06.", "A doped cell's stress-free phases are searched twice, the second time harder. So a lower form may remain.", "Another quasi-random arrangement of the dopants changed 36 energies between phases by 5% on average, and 27 meV per formula unit at most."], "energy_over_the_wurtzite_phase_meV_per_formula_unit": {"layered hexagonal (held flat)": {"r²SCAN+rVV10": 270.6, "r²SCAN": 279.0, "PBEsol": 233.1, "LDA": 232.7, "HSE06": 266.4, "methods_agree_on_the_sign": "yes"}, "rock salt": {"r²SCAN+rVV10": 411.1, "r²SCAN": 449.5, "PBEsol": 306.6, "LDA": 294.9, "HSE06": 396.6, "methods_agree_on_the_sign": "yes"}, "zinc blende": {"r²SCAN+rVV10": 5.0, "r²SCAN": 5.3, "PBEsol": 4.8, "LDA": 4.6, "HSE06": 9.2, "methods_agree_on_the_sign": "yes"}}, "lowest_of_these": {"r²SCAN+rVV10": "wurtzite", "r²SCAN": "wurtzite", "PBEsol": "wurtzite", "LDA": "wurtzite", "HSE06": "wurtzite"}, "changes": {"from": "AlN, stress-free", "the layered hexagonal (held flat) phase's energy over the wurtzite phase's, in meV per formula unit": {"r²SCAN+rVV10": 53.2, "r²SCAN": 51.6, "PBEsol": 48.4, "LDA": 51.5, "HSE06": 50.5, "methods_agree_on_the_sign": "yes"}, "the rock salt phase's energy over the wurtzite phase's, in meV per formula unit": {"r²SCAN+rVV10": 110.2, "r²SCAN": 107.3, "PBEsol": 97.9, "LDA": 100.9, "HSE06": 106.2, "methods_agree_on_the_sign": "yes"}, "the zinc blende phase's energy over the wurtzite phase's, in meV per formula unit": {"r²SCAN+rVV10": -42.9, "r²SCAN": -43.0, "PBEsol": -39.7, "LDA": -40.5, "HSE06": -43.1, "methods_agree_on_the_sign": "yes"}, "the wurtzite phase's gap, in eV": {"r²SCAN+rVV10": -0.72, "r²SCAN": -0.72, "PBEsol": -0.64, "LDA": -0.79, "HSE06": -0.68, "methods_agree_on_the_sign": "yes"}, "the wurtzite phase's last filled and first empty levels, in eV": {"HSE06": [0.84, 0.16]}}, "phases": {"wurtzite": {"search": "PET-MAD relaxed 51 starts, of which 51 kept this phase, and r²SCAN+rVV10 refined 2.", "r²SCAN+rVV10": {"a_A": 3.053, "c_A": 4.9, "c_over_a": 1.605, "mean_u": 0.3815, "least_and_most_buckling_of_a_column_A": [0.52, 0.7], "volume_per_cation_site_A3": 19.78, "by_element": {"Al": {"coordination": 3.9, "bond_A": 1.878, "bader_charge_e": 2.5}, "Si": {"coordination": 3.9, "bond_A": 1.766, "bader_charge_e": 3.16}, "Be": {"coordination": 3.8, "bond_A": 1.8, "bader_charge_e": 1.73}, "N": {"coordination": 3.9, "bond_A": 1.851, "bader_charge_e": -2.49}}}, "r²SCAN": {"a_A": 3.057, "c_A": 4.907}, "PBEsol": {"a_A": 3.061, "c_A": 4.907}, "LDA": {"a_A": 3.037, "c_A": 4.868}, "gap_eV": {"r²SCAN+rVV10": 4.17, "r²SCAN": 4.18, "PBEsol": 3.47, "LDA": 3.63, "HSE06": 4.95}}, "layered hexagonal (held flat)": {"r²SCAN+rVV10": {"a_A": 3.223, "c_A": 4.151, "c_over_a": 1.288, "mean_u": 0.5, "least_and_most_buckling_of_a_column_A": [0.0, 0.0], "volume_per_cation_site_A3": 18.68, "by_element": {"Al": {"coordination": 4.5, "bond_A": 1.928, "bader_charge_e": 2.53}, "Si": {"coordination": 4.3, "bond_A": 1.808, "bader_charge_e": 3.18}, "Be": {"coordination": 3.4, "bond_A": 1.798, "bader_charge_e": 1.75}, "N": {"coordination": 4.3, "bond_A": 1.895, "bader_charge_e": -2.51}}}, "r²SCAN": {"a_A": 3.226, "c_A": 4.159}, "PBEsol": {"a_A": 3.236, "c_A": 4.152}, "LDA": {"a_A": 3.212, "c_A": 4.111}, "gap_eV": {"r²SCAN+rVV10": 3.5, "r²SCAN": 3.53, "PBEsol": 2.81, "LDA": 2.84, "HSE06": 4.19}, "last_filled_and_first_empty_levels'_shifts_from_the_wurtzite_phase_eV": {"HSE06": [0.86, 0.1]}}, "rock salt": {"search": "PET-MAD relaxed 51 starts, of which 51 kept this phase, and r²SCAN+rVV10 refined 4.", "r²SCAN+rVV10": {"a_A": 3.991, "volume_per_cation_site_A3": 15.9, "by_element": {"Al": {"coordination": 5.9, "bond_A": 2.002, "bader_charge_e": 2.55}, "Si": {"coordination": 5.9, "bond_A": 1.919, "bader_charge_e": 3.17}, "Be": {"coordination": 3.9, "bond_A": 1.859, "bader_charge_e": 1.75}, "N": {"coordination": 5.7, "bond_A": 1.977, "bader_charge_e": -2.52}}}, "r²SCAN": {"a_A": 3.997}, "PBEsol": {"a_A": 4.0}, "LDA": {"a_A": 3.967}, "gap_eV": {"r²SCAN+rVV10": 4.52, "r²SCAN": 4.51, "PBEsol": 3.68, "LDA": 3.82, "HSE06": 5.18}, "last_filled_and_first_empty_levels'_shifts_from_the_wurtzite_phase_eV": {"HSE06": [0.27, 0.5]}}, "zinc blende": {"search": "PET-MAD relaxed 51 starts, of which 51 kept this phase, and r²SCAN+rVV10 refined 2.", "r²SCAN+rVV10": {"a_A": 4.295, "volume_per_cation_site_A3": 19.81, "by_element": {"Al": {"coordination": 4.0, "bond_A": 1.879, "bader_charge_e": 2.49}, "Si": {"coordination": 3.9, "bond_A": 1.765, "bader_charge_e": 3.14}, "Be": {"coordination": 3.8, "bond_A": 1.808, "bader_charge_e": 1.73}, "N": {"coordination": 3.9, "bond_A": 1.852, "bader_charge_e": -2.48}}}, "r²SCAN": {"a_A": 4.3}, "PBEsol": {"a_A": 4.304}, "LDA": {"a_A": 4.271}, "gap_eV": {"r²SCAN+rVV10": 3.28, "r²SCAN": 3.32, "PBEsol": 2.61, "LDA": 2.63, "HSE06": 3.94}, "last_filled_and_first_empty_levels'_shifts_from_the_wurtzite_phase_eV": {"HSE06": [-0.34, -1.34]}}}, "r²SCAN+rVV10_structure_of_the_wurtzite_phase": {"cell_A": [[9.16, 0.0, 0.0], [0.0, 10.577, 0.0], [0.0, 0.0, 9.8]], "fractional_positions": {"Al": "0.9996 0.9963 0.9985; 0.1740 0.2449 0.9935; 0.0028 0.1663 0.2502; 0.1683 0.4137 0.2514; 0.0050 0.9984 0.5017; 0.1750 0.2415 0.5075; 0.0046 0.1654 0.7500; 0.1750 0.4150 0.7473; 0.0019 0.4986 0.9975; 0.9987 0.6670 0.2512; 0.1736 0.9217 0.2514; 0.0030 0.5017 0.5039; 0.1688 0.7548 0.5052; 0.0056 0.6694 0.7496; 0.1778 0.9197 0.7484; 0.3334 0.1610 0.2475; 0.4970 0.4148 0.2482; 0.4921 0.2445 0.5101; 0.3348 0.5011 0.9899; 0.4970 0.7575 0.9898; 0.4981 0.9224 0.2484; 0.4952 0.7571 0.5057; 0.4927 0.9243 0.7544; 0.8314 0.2478 0.9967; 0.6629 0.1655 0.2460; 0.6593 0.0012 0.5000; 0.8319 0.2460 0.5025; 0.6566 0.1687 0.7523; 0.8301 0.4158 0.7498; 0.6641 0.4966 0.9923; 0.8270 0.7550 0.9967; 0.8285 0.9207 0.2495; 0.6610 0.4981 0.5054; 0.8336 0.7533 0.5033; 0.6575 0.6642 0.7493; 0.8285 0.9198 0.7544", "Si": "0.1737 0.7527 0.9936; 0.4961 0.2448 0.9923; 0.3355 0.6624 0.2493; 0.3350 0.4990 0.5076; 0.8345 0.4166 0.2532; 0.6662 0.6654 0.2544", "Be": "0.3481 0.0023 0.0023; 0.3349 0.0031 0.5072; 0.3383 0.1650 0.7494; 0.4987 0.4107 0.7443; 0.3338 0.6698 0.7441; 0.6586 0.9981 0.0031", "N": "0.0001 0.9976 0.1915; 0.1678 0.2513 0.1884; 0.0013 0.1685 0.4409; 0.1770 0.4208 0.4446; 0.0007 0.9972 0.6935; 0.1724 0.2482 0.6958; 0.0005 0.1651 0.9433; 0.1682 0.4170 0.9408; 0.9919 0.4958 0.1955; 0.1784 0.7426 0.1844; 0.0013 0.6679 0.4399; 0.1728 0.9167 0.4401; 0.0003 0.5000 0.6931; 0.1746 0.7475 0.6924; 0.0088 0.6725 0.9500; 0.1701 0.9082 0.9455; 0.3344 0.9984 0.1802; 0.4986 0.2531 0.1781; 0.3348 0.1613 0.4362; 0.4890 0.4206 0.4396; 0.3341 0.0102 0.6856; 0.4932 0.2564 0.6963; 0.3433 0.1637 0.9416; 0.4984 0.4076 0.9425; 0.3328 0.5081 0.1891; 0.5004 0.7362 0.1956; 0.3327 0.6569 0.4308; 0.4936 0.9175 0.4382; 0.3390 0.5058 0.6828; 0.4922 0.7498 0.6935; 0.3263 0.6702 0.9384; 0.5014 0.9233 0.9470; 0.6657 0.0011 0.1860; 0.8322 0.2617 0.1936; 0.6631 0.1709 0.4372; 0.8331 0.4180 0.4323; 0.6646 0.0024 0.6898; 0.8325 0.2490 0.6927; 0.6582 0.1691 0.9473; 0.8343 0.4177 0.9420; 0.6748 0.5032 0.1975; 0.8214 0.7442 0.1942; 0.6643 0.6658 0.4327; 0.8319 0.9180 0.4407; 0.6608 0.4962 0.6922; 0.8310 0.7478 0.6941; 0.6629 0.6641 0.9426; 0.8256 0.9205 0.9456"}}, "run_times": ["one phase's search with PET-MAD, and its r²SCAN+rVV10 relaxations in our DFT code, 6 runs (96 atoms): 72 to 353 s each on 8 vCPUs (AMD EPYC, Intel Xeon).", "one route's r²SCAN+rVV10 relaxations and elastic bands in our DFT code, with starts and steps from PET-MAD (96 atoms): 946 s on 8 vCPUs (Intel Xeon).", "r²SCAN+rVV10 single points in our DFT code, with a search for lower electronic states and Bader charges (96 atoms): 349 s on 8 vCPUs (AMD EPYC).", "the phases, bands and saddle relaxed again in r²SCAN, in our DFT code, with steps from PET-MAD (96 atoms): 517 s on 8 vCPUs (Intel Xeon).", "r²SCAN single points in our DFT code, with a search for lower electronic states (96 atoms): 75 s on 8 vCPUs (AMD EPYC).", "the phases, bands and saddle relaxed again in PBEsol, in our DFT code, with steps from PET-MAD (96 atoms): 380 s on 8 vCPUs (Intel Xeon).", "PBEsol single points in our DFT code, with a search for lower electronic states (96 atoms): 102 s on 8 vCPUs (Intel Xeon).", "the phases, bands and saddle relaxed again in LDA, in our DFT code, with steps from PET-MAD (96 atoms): 333 s on 8 vCPUs (AMD EPYC).", "LDA single points in our DFT code, with a search for lower electronic states (96 atoms): 72 s on 8 vCPUs (Intel Xeon).", "HSE06 single points in our DFT code, with a search for lower electronic states (96 atoms): 29 s on one H100."]}